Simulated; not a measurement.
{"formula": "MgGa2", "space_group": "Pbam", "property": "orbital make-up of the electronic states", "method": {"name": "r²SCAN, with Löwdin's projections of the states", "program": "our DFT code", "known_error": "In our tests on 61 crystals, our DFT code and VASP agreed within 0.05 eV on a centre and 1 point on a share nine times in ten, but another choice of orbitals often changes a share by 10 to 60% of itself, and typically moves a centre by 0.1 eV, or by 0.3 for an early metal's d and 0.7 for a metal's p."}, "notes": ["Our DFT code projects the states on free atoms' orbitals, made orthogonal by Löwdin's method, and our own script averages over energy, so counts and shares are approximate.", "A shell's centre is the mean energy of the middle 80% of its filled states, over all its element's atoms, and its marks are the means around their 10% and 90% points. Its count includes its share of the bonds, so a formally empty shell has one too.", "Energies are from the Fermi level, and states are counted down to −17 eV. A shell may have gaps between its marks, so its centre is a mean and needn't be a level. Weight in a distant band can pull a mark far out, and the centre too.", "Densities of states are of both spins, and are converged to about 5%, except beside narrow peaks and in dips. Those at the Fermi level are averaged over about 0.1 eV, so beside a steep edge they take in its tail.", "The rest of the states lies in shells that aren't named, such as most elements' outer s, or in no orbital, as between the atoms. Most metals' empty p shells aren't projected on, so their neighbours' counts and shares take in part of that weight.", "The remaining notes are on the crystal's structure and ground state.", "A real form can lie above another if it is made at high pressure or temperature. DFT can also misrank two forms, as r²SCAN puts rutile above anatase, and hcp Co above bcc."], "structure": {"cell": {"a": 6.72, "b": 16.184, "c": 4.078}, "sites": [["Mg", "4g", 0.1767, 0.0773, 0], ["Mg", "4g", 0.2001, 0.7801, 0], ["Ga", "4g", 0.0995, 0.4332, 0], ["Ga", "4h", 0.026, 0.6585, 0.5], ["Ga", "4h", 0.0937, 0.1902, 0.5], ["Ga", "4h", 0.1426, 0.9371, 0.5]], "relaxed_in": "r²SCAN", "starting_structure": "a calculated one from the Materials Project"}, "values": {"filled_shells": {"Ga 4s": {"electrons_per_atom": 1.2, "centre_eV": -6.63, "lower_mark_eV": -10.0, "upper_mark_eV": -2.0}, "Ga 4p": {"electrons_per_atom": 2.5, "centre_eV": -3.57, "lower_mark_eV": -8.2, "upper_mark_eV": -0.8}}, "states_at_the_fermi_level_per_eV_per_atom": 0.26, "mean_states_per_eV_per_atom_in_ranges_from_the_fermi_level": {"−1.5 to 0 eV": 0.31, "−0.3 to 0 eV": 0.26, "0 to 0.3 eV": 0.24, "0 to 1.5 eV": 0.31}, "shares_at_the_fermi_level_percent": {"Ga 4p": 66, "Ga 4s": 19, "the rest": 15}, "states_at_the_fermi_level_per_eV_per_atom_of_its_element": {"Ga 4s": 0.072, "Ga 4p": 0.26}}, "ground_state": {"method": "r²SCAN", "program": "our DFT code", "energy_above_hull_meV_per_atom": 7, "magnetic_order": "none"}, "notes_on_the_results": {"notes": ["Within 1.5 eV of the Fermi level the density of states, per eV and atom and averaged over about 0.1 eV, is highest (0.39) at −1.10 eV. Within 1.5 eV of the Fermi level it is lowest (0.23) at +0.20 eV.", "The remaining notes are on the crystal's structure and ground state.", "The crystal lies 7 meV per atom above another structure of this formula, a measured one (COD 1523559) in space group P6_3/mmc."]}, "run_times": {"this_property": ["Our DFT code, r²SCAN single point with density of states (24 atoms, 162 k-points, 640-point k-mesh for the density of states): 85 s on 16 vCPUs (AMD EPYC)."]}}